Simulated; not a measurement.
{"formula": "NaTiS2", "space_group": "R-3m", "property": "relaxed structure and formation energy", "method": {"name": "r²SCAN", "program": "dft", "known_error": "On compounds other than oxides and halides in our tests, it missed measured formation enthalpies by 0.06 eV per atom and volumes by 1.6% on average. Its competing phases and elements may have used any of our builds. Put on one zero, their energies agreed within 0.13 meV per atom in nine of ten, but about one magnetic run in fifty ended in another state."}, "notes": ["A learned potential took the relaxation's first steps, and DFT finished it. No distortion of lower symmetry was looked for, except any that an order of spins or orbitals brings, so the crystal may be unstable against one.", "The hull is built from a list of measured and predicted phases of these elements, in the same method. Most of those were relaxed by a learned potential and then loosely by DFT, which in a few left the potential's cell as it was.", "In our tests the cohesive energies of 22 transition metals missed by 0.4 eV per atom on average, and a compound carries its elements' errors in proportion.", "The states at the Fermi level are averaged over about 0.1 eV.", "The formation energy is relative to bcc Na, ω-Ti (lower in r²SCAN than its usual form) and orthorhombic S₈.", "Without a U, r²SCAN can turn an insulating sulfide or selenide with moments into a metal, as r²SCAN did GaV₄S₈ in our tests, though most such metals had no gap in HSE06 either.", "r²SCAN can give a metal moments that are too large, or that the real one lacks, and can choose the wrong order."], "caution": "Some of these results are doubtful; see the notes after them.", "structure": {"cell": {"a": 3.587, "c": 19.765}, "sites": [["Na", "3a", 0, 0, 0], ["Ti", "3b", 0, 0, 0.5], ["S", "6c", 0, 0, 0.2374]], "relaxed_in": "r²SCAN", "before_relaxation": {"source": "a calculated one from the Materials Project", "space_group": "R-3m", "cell": {"a": 3.586, "c": 19.729}, "sites": [["Na", "3a", 0, 0, 0], ["Ti", "3b", 0, 0, 0.5], ["S", "6c", 0, 0, 0.2376]]}}, "values": {"formation_energy_eV_per_atom": -1.598, "energy_above_hull_meV_per_atom": 0, "cohesive_energy_eV_per_atom": 4.52, "band_gap_eV": 0.0, "states_at_fermi_level_per_eV_per_atom": 0.26, "unenhanced_sommerfeld_coefficient_mJ_per_K2_per_mol_of_atoms": 0.62, "density_g_per_cm3": 3.05, "volume_Å3_per_atom": 18.35, "magnetic_order": "antiferromagnetic", "kind_of_order_is_decided_in_this_method": false, "net_moment_μB_per_formula_unit": 0.0, "dimensions_of_bonding": 3, "is_polar": false, "nearest_neighbours_Å": {"Ti–S": 2.5, "Na–S": 2.81}, "neighbours": {"Na": "6 S at 2.81 Å [NaS₆ octahedron, angles 79 to 101°]", "Ti": "6 S at 2.50 Å [TiS₆ octahedron]", "S": "3 Ti at 2.50 Å and 3 Na at 2.81 Å"}, "shortest_distances_of_other_pairs_Å": {"Na–Na": 3.59, "Ti–Ti": 3.59, "Na–Ti": 3.89}, "lowest_mixture_of_other_formulas": [{"formula": "Na2Ti3S6", "space_group": "C2/m", "share_of_atoms": 0.458, "formation_energy_eV_per_atom": -1.604, "structure_is_from": "Alexandria"}, {"formula": "Na4TiS4", "space_group": "P-1", "share_of_atoms": 0.375, "formation_energy_eV_per_atom": -1.463, "structure_is_by_analogy": true}, {"formula": "TiS", "space_group": "P-6m2", "share_of_atoms": 0.167, "formation_energy_eV_per_atom": -1.651, "structure_is_from": "the Materials Project"}], "energy_above_that_mixture_meV_per_atom": -39}, "measured": ["Measured: volume 17.87 Å³/atom (diffraction)."], "notes_on_the_results": {"notes": ["Through its 6 S, Na shares edges with 6 Na and 6 Ti, and corners with 6 Ti. Through its 6 S, Ti shares edges with 6 Na and 6 Ti, and corners with 6 Na.", "Another structure of this formula, one from the Materials Project in space group P-3m1, lies 14 meV per atom above the crystal.", "The relaxed crystal is itself among the listed phases, one from the Materials Project, and the Materials Project or the COD lists a sample in its space group.", "The magnetic order is undecided, since the lowest states are too close to rank with confidence.", "The Ti ions lie on a symmetry axis and, by a rough count from the net moment, may have their d level partly filled, and no run started from a Jahn–Teller distortion that alternates from ion to ion. So r²SCAN could have missed a gap that needs such a distortion, or an order of the orbitals or charges.", "Its electrons could fill whole bands, but these overlap the next by at least 0.76 eV."]}, "run_times": {"relaxation_and_ground_state": ["r²SCAN single point, 8 runs: from 4 s (4 atoms, 722 k-points, light settings) to 9 s (4 atoms, 1,600 k-points, spin-polarised, light settings) on 4 vCPUs (AMD EPYC), summing to 54 s.", "r²SCAN single point, 9 runs (spin-polarised): from 7 s (8 atoms, 392 k-points, light settings) to 32 s (16 atoms, 800 k-points) on 16 vCPUs (AMD EPYC), summing to 1.8 min.", "r²SCAN relaxation (4 atoms, 578 k-points, spin-polarised, 6 steps): 15 s on 4 vCPUs (AMD EPYC).", "r²SCAN relaxation, 2 runs (spin-polarised): 11 s (4 atoms, 3,200 k-points, 4 steps) and 15 s (16 atoms, 135 k-points, 6 steps) on 16 vCPUs (AMD EPYC).", "r²SCAN single point with band energies (8 atoms, 1,600 k-points, bands at 165 k-points, spin-polarised): 15 s on 16 vCPUs (AMD EPYC).", "Together these used 44 vCPU-minutes."]}}